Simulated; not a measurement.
{"formula": "Fr2LiTlCl6", "space_group": "Fm-3m", "property": "spin–orbit splittings at the band edges", "method": {"name": "r²SCAN with spin–orbit coupling", "program": "dft", "known_error": "In our tests on 11 semiconductors with no atom heavier than tellurium, r²SCAN's split-off energies were typically 5% under the measured ones (in Carrier and Wei, arXiv:cond-mat/0403409), while its gaps are usually too narrow, and its spin splittings have had only one test against measurement (Sakano et al., arXiv:1205.3005)."}, "notes": ["The bands, and so the gap, were made self-consistent with spin–orbit coupling, with no atom moved.", "The crystal has an inversion, which with time reversal keeps every level twofold, so no band's spins are split.", "The remaining notes are on the crystal's structure and ground state.", "Nearly all the compounds of Fr from which the hull is built are copies of like elements' compounds, so a missing competing phase is likelier than usual.", "The gap of a halide in r²SCAN+rVV10 is typically 25 to 35% too narrow, by our tests."], "values": {"r²SCAN_gap_without_the_coupling_eV": 2.05, "r²SCAN_gap_with_the_coupling_eV": 2.04, "valence_top_at": "Γ", "conduction_bottom_at": "Γ", "valence_spin_splitting_meV": 0, "valence_spin_splitting_coefficient_α_eV_Å": 0, "conduction_spin_splitting_meV": 0, "conduction_spin_splitting_coefficient_α_eV_Å": 0}, "structure": {"cell": {"a": 10.416}, "sites": [["Fr", "8c", 0.25, 0.25, 0.25], ["Li", "4a", 0, 0, 0], ["Tl", "4b", 0.5, 0.5, 0.5], ["Cl", "24e", 0.2499, 0, 0]], "relaxed_in": "r²SCAN+rVV10", "starting_structure": "a guess, made by putting other elements into another crystal's structure, with its cell estimated from like compounds, by learned potentials and a fit to DFT's volumes"}, "ground_state": {"method": "r²SCAN+rVV10", "program": "dft", "energy_above_hull_meV_per_atom": 0, "magnetic_order": "none"}, "notes_on_the_results": {"notes": ["Without the coupling, the valence edge at Γ is a threefold level. With it, the second pair of levels there lies under 1 meV lower than the first, and the third 46 meV lower. The closest fit to one threefold level has a split-off energy of 46 meV. That doesn't count as a value, since without the coupling another level lies only 187 meV beyond it, and may be among those pairs.", "Without the coupling, the conduction edge isn't a threefold level that lies clear of the other bands, so it gets no split-off energy."]}, "run_times": {"this_property": ["r²SCAN single point, 2 runs (10 atoms): 5 s (3×3×3 k-mesh) and 9 s (5×5×5 k-mesh) on 4 vCPUs (Intel Xeon).", "r²SCAN single point with band energies, 2 runs (10 atoms, 3×3×3 k-mesh): 5 s (bands at 2 k-points) and 11 s (bands at 20 k-points) on 4 vCPUs (Intel Xeon).", "r²SCAN+SOC single point with band energies (10 atoms, 3×3×3 k-mesh, with a search for the band edges over many further k-points): 51 s on 16 vCPUs (Intel Xeon).", "Together these used 16 vCPU-minutes."]}}